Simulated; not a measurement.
{"material": "amorphous SiO₂/largely crystalline HfO₂ with an oxide layer of 50% Ge and 50% Ti", "family": "dipole layers between amorphous silica and largely crystalline hafnia", "design": {"dopant": "Ge", "codopant": "Ti", "share": 50}, "added_cations_1e14_per_cm2": {"Ge": 3.63, "Ti": 3.63}, "method": "Learned potentials made this structure. NEP89 quenched the two films, and PET-MAD relaxed them, and then, with every mass set to 25 u, melted the middle of the stack at 5000 K, held it at 3200 K for 4.5 ps, cooled it to 1400 K in 9 ps and then to 100 K, and relaxed it. r²SCAN at 500 eV (PAW, Γ point, dipole correction) then relaxed it for up to 12 steps, towards 0.12 eV/Å. Atoms tagged 0 stayed where the potentials put them, and those tagged 2 moved as one body. The undoped stacks' and crystalline oxides' values were calculated beforehand in the DFT code, with the same PAW files. A threshold shift is the vacuum step of a blank, which is the same stack with a layer of HfO₂, less this stack's.", "check_against_measurements": "This method missed its check: for six elements, differences between mean shifts were 0.32 V off, where 0.25 was allowed and predicting no change gives 0.44. That supports a large change's direction, and not its size. The other quantities are unchecked. No measured shift was compared for Ge. Measured with Ti alone, in other stacks: about +0.25 V for 1 nm of its oxide (Maeng et al., Applied Physics Letters 96, 082905, 2010).", "limits": "There is no silicon channel, gate metal or fixed charge, and the layer was put at the interface by hand. The potentials have no explicit long-range electrostatics. PET-MAD's energies favour large dipoles more than r²SCAN's do, so it probably exaggerates differences between layers. The slab's free faces can set its gap. The melt's height is fixed by an assumed volume for each oxide, which the added thickness mostly repeats.", "note": "This is one small glass. Its step scatters from glass to glass by 0.6 to 1.2 V, depending on the layer, so only the mean of many is a prediction. A state's shares are as the DFT code divides it among the atoms, and another division would give other shares.", "zero_of_the_shifts": "The blank only adds HfO₂ to HfO₂, which should shift nothing, yet its vacuum step lies 0.26 ± 0.05 V from that of the stack with no layer, for an unknown cause. So the zero of these shifts is unsure by about that much, and those from the blank were mostly more negative than the measured ones. This layer's mean shift is negative from the blank and positive from the stack with no layer, so the calculation doesn't show which way it moves a threshold.", "threshold_shift_of_all_cells_V": {"mean": -0.12, "standard_error": 0.07, "cells": 124, "mean_from_the_stack_with_no_layer": 0.134}, "r2SCAN": {"vacuum_step_hafnia_less_silica_eV": -0.769, "slab_gap_eV": 1.92, "highest_filled_state_shares": {"O": 0.93, "Si": 0.07, "Hf": 0.0, "Ge": 0.0, "Ti": 0.0}, "lowest_empty_state_shares": {"O": 0.21, "Si": 0.0, "Hf": 0.02, "Ge": 0.01, "Ti": 0.76}, "threshold_shift_V": 0.315, "largest_force_left_eV_per_angstrom": 0.118, "dopants": {"Ge": {"effective_coordination_number": 4.19, "oxygen_bond_angstrom": 1.773, "share_of_its_oxygens_on_Si": 0.2, "share_of_its_oxygens_on_Hf": 0.47}, "Ti": {"effective_coordination_number": 4.66, "oxygen_bond_angstrom": 1.894, "share_of_its_oxygens_on_Si": 0.11, "share_of_its_oxygens_on_Hf": 0.74}}, "Si_O_Si_bridges": 43, "oxygens_on_one_Si": 9, "O_O_bonds": 0}, "structure_from_the_learned_potentials": {"cell_angstrom": [10.5, 10.5, 29.0], "elements": "O O Si Si Si O O O Si O O Si O O Si O Si O Si Si O O O O O Si O Si O O O O Si O Si Si O O Si O O O O Si O O O O O O Si O O Si O O O O O O Si O Si O Si Si O O O Si Si O O O O O O O Hf O O Hf O Hf O Hf Hf O Hf O Hf Hf O O Hf O O O Hf O O O O O O Hf O O Hf O O Hf O O Hf O Hf O Hf O Hf Hf Hf O Hf O Hf O O O Hf O O O O O O O O O Hf O O Hf O Ge Ge O Ti O O O O O O Ti Ge O Ge Ti O O Ti O O O O O", "tags": "111000111001100110111010000111100000001000100111101011110011111010111000221111211121221112211211222122211221112111112111122122111212121122111112111111111111111111111111", "positions_angstrom": [[4.276, 8.942, 12.82], [9.327, 0.608, 10.627], [1.091, 6.442, 10.916], [5.177, 0.056, 6.786], [10.236, 8.836, 7.172], [8.065, 0.122, 8.485], [3.879, 3.326, 11.576], [3.666, 0.679, 10.079], [6.508, 1.892, 13.725], [1.141, 4.42, 7.565], [4.697, 5.555, 5.605], [2.636, 3.881, 10.73], [1.651, 1.603, 16.598], [2.021, 5.082, 5.201], [1.091, 3.98, 5.999], [2.076, 7.594, 11.509], [5.728, 9.697, 12.44], [6.965, 6.523, 6.749], [8.98, 9.91, 9.599], [5.104, 5.465, 9.337], [1.183, 6.405, 9.306], [5.476, 10.496, 8.349], [8.187, 6.59, 9.233], [4.266, 1.364, 6.387], [8.49, 2.088, 6.756], [3.159, 6.142, 5.731], [2.283, 10.496, 5.415], [5.246, 0.502, 9.845], [1.646, 4.964, 11.431], [1.851, 2.68, 10.009], [4.881, 6.962, 9.526], [9.384, 10.019, 6.376], [2.674, 8.983, 5.929], [4.204, 9.258, 6.506], [2.622, 1.268, 6.399], [8.585, 3.684, 6.412], [8.774, 4.814, 7.593], [2.877, 6.382, 7.318], [2.216, 1.135, 9.601], [6.706, 0.15, 6.18], [2.934, 7.616, 5.047], [1.292, 8.655, 6.761], [1.298, 0.282, 10.621], [8.154, 0.487, 6.907], [1.854, 2.555, 5.821], [8.375, 8.746, 10.531], [3.244, 4.732, 9.375], [5.594, 0.689, 13.062], [5.805, 4.583, 10.501], [9.471, 7.399, 6.979], [5.505, 3.196, 11.244], [7.084, 4.106, 5.822], [7.607, 6.68, 11.981], [0.058, 0.427, 11.666], [5.82, 9.873, 10.849], [6.883, 8.862, 13.134], [10.009, 3.853, 5.566], [5.543, 4.683, 7.969], [2.136, 8.862, 13.828], [10.047, 6.726, 11.226], [8.528, 7.148, 10.722], [6.629, 6.653, 14.62], [2.976, 7.902, 12.812], [2.164, 1.002, 7.959], [7.501, 7.385, 13.474], [2.068, 5.464, 8.382], [10.38, 9.597, 12.55], [5.843, 1.965, 10.235], [6.354, 3.073, 12.604], [8.352, 6.4, 7.611], [6.032, 5.204, 6.495], [10.206, 9.215, 8.752], [9.379, 3.284, 22.308], [1.874, 10.145, 21.689], [9.765, 1.632, 20.309], [5.263, 9.198, 19.212], [7.386, 1.213, 16.908], [5.083, 5.654, 21.072], [3.316, 8.545, 22.138], [2.913, 8.179, 20.179], [7.651, 4.523, 20.445], [5.913, 7.215, 19.931], [9.958, 8.628, 23.953], [5.958, 3.661, 20.689], [1.904, 1.55, 23.614], [3.085, 1.508, 21.951], [8.944, 8.556, 18.194], [4.419, 3.496, 19.199], [6.186, 9.909, 17.106], [4.133, 3.327, 22.104], [8.691, 1.366, 22.104], [0.586, 10.481, 20.048], [0.121, 8.563, 16.533], [6.815, 4.701, 22.849], [5.839, 10.445, 20.948], [2.14, 10.24, 18.54], [9.77, 6.978, 22.067], [7.217, 7.692, 23.879], [5.941, 6.565, 22.928], [10.076, 0.112, 18.104], [9.884, 10.12, 21.813], [1.509, 3.5, 21.815], [1.985, 8.596, 23.768], [6.87, 1.833, 21.204], [7.68, 10.151, 19.322], [0.631, 6.871, 23.528], [1.728, 6.76, 21.829], [1.877, 1.685, 20.188], [3.536, 8.425, 18.18], [5.165, 8.118, 16.888], [1.897, 4.976, 23.837], [3.482, 4.91, 18.076], [5.222, 10.095, 15.334], [9.654, 3.114, 18.225], [8.293, 1.569, 18.642], [10.399, 0.139, 15.112], [8.724, 5.188, 22.069], [7.318, 7.217, 18.497], [0.638, 3.454, 19.843], [2.396, 5.228, 19.999], [0.951, 6.764, 19.916], [3.028, 5.121, 22.129], [0.516, 3.333, 23.509], [0.645, 5.002, 16.664], [8.387, 8.488, 22.474], [9.9, 1.368, 23.796], [0.072, 8.713, 14.301], [10.277, 5.162, 20.391], [7.853, 8.944, 16.616], [7.384, 10.282, 22.472], [3.301, 1.828, 18.605], [9.92, 5.159, 23.849], [0.102, 1.676, 12.73], [5.401, 8.336, 21.691], [7.442, 7.013, 21.376], [10.466, 8.597, 19.782], [3.946, 6.712, 23.189], [4.312, 10.469, 22.376], [1.952, 3.438, 18.366], [2.207, 3.931, 14.449], [6.51, 6.384, 16.608], [4.39, 1.157, 20.234], [9.955, 6.756, 18.169], [0.692, 10.218, 23.402], [6.762, 2.795, 18.722], [2.51, 5.653, 14.788], [0.633, 6.786, 16.815], [3.342, 6.461, 13.466], [3.596, 10.016, 14.742], [6.013, 2.506, 15.135], [1.979, 7.007, 18.006], [4.902, 1.045, 17.589], [2.723, 9.477, 16.317], [9.769, 2.943, 15.218], [3.421, 5.783, 16.213], [9.575, 4.104, 16.631], [2.677, 2.57, 15.454], [3.079, 1.232, 14.416], [9.675, 1.538, 14.232], [1.043, 10.413, 16.895], [3.787, 3.064, 16.726], [8.244, 5.248, 16.48], [5.854, 2.683, 16.999], [4.494, 6.571, 18.674], [1.087, 6.787, 15.011], [9.004, 7.615, 14.045], [5.663, 4.66, 17.106], [8.014, 1.277, 13.789]]}, "structure_after_r2SCAN": {"cell_angstrom": [10.5, 10.5, 29.0], "elements": "O O Si Si Si O O O Si O O Si O O Si O Si O Si Si O O O O O Si O Si O O O O Si O Si Si O O Si O O O O Si O O O O O O Si O O Si O O O O O O Si O Si O Si Si O O O Si Si O O O O O O O Hf O O Hf O Hf O Hf Hf O Hf O Hf Hf O O Hf O O O Hf O O O O O O Hf O O Hf O O Hf O O Hf O Hf O Hf O Hf Hf Hf O Hf O Hf O O O Hf O O O O O O O O O Hf O O Hf O Ge Ge O Ti O O O O O O Ti Ge O Ge Ti O O Ti O O O O O", "tags": "111000111001100110111010000111100000001000100111101011110011111010111000221111211121221112211211222122211221112111112111122122111212121122111112111111111111111111111111", "positions_angstrom": [[4.234, 8.919, 12.734], [9.31, 0.61, 10.608], [1.046, 6.426, 10.878], [5.177, 0.056, 6.786], [10.236, 8.836, 7.172], [8.065, 0.122, 8.485], [3.87, 3.347, 11.56], [3.655, 0.667, 10.083], [6.458, 1.864, 13.654], [1.141, 4.42, 7.565], [4.697, 5.555, 5.605], [2.62, 3.881, 10.717], [1.537, 1.564, 16.459], [2.021, 5.082, 5.201], [1.091, 3.98, 5.999], [2.038, 7.586, 11.437], [5.688, 9.681, 12.39], [6.965, 6.523, 6.749], [8.973, 9.902, 9.593], [5.088, 5.477, 9.327], [1.145, 6.396, 9.273], [5.476, 10.496, 8.349], [8.16, 6.58, 9.221], [4.266, 1.364, 6.387], [8.49, 2.088, 6.756], [3.159, 6.142, 5.731], [2.283, 10.496, 5.415], [5.231, 0.509, 9.835], [1.601, 4.953, 11.395], [1.853, 2.675, 9.995], [4.871, 6.973, 9.5], [9.384, 10.019, 6.376], [2.674, 8.983, 5.929], [4.204, 9.258, 6.506], [2.622, 1.268, 6.399], [8.585, 3.684, 6.412], [8.774, 4.814, 7.593], [2.877, 6.382, 7.318], [2.211, 1.129, 9.599], [6.706, 0.15, 6.18], [2.934, 7.616, 5.047], [1.292, 8.655, 6.761], [1.286, 0.282, 10.61], [8.154, 0.487, 6.907], [1.854, 2.555, 5.821], [8.36, 8.737, 10.512], [3.237, 4.743, 9.373], [5.532, 0.682, 12.985], [5.801, 4.606, 10.487], [9.471, 7.399, 6.979], [5.491, 3.213, 11.212], [7.084, 4.106, 5.822], [7.55, 6.666, 11.935], [0.039, 0.42, 11.64], [5.821, 9.866, 10.806], [6.831, 8.848, 13.098], [10.009, 3.853, 5.566], [5.543, 4.683, 7.969], [2.093, 8.81, 13.757], [10.008, 6.706, 11.211], [8.495, 7.14, 10.705], [6.529, 6.634, 14.544], [2.947, 7.877, 12.735], [2.164, 1.002, 7.959], [7.43, 7.364, 13.427], [2.068, 5.464, 8.382], [10.349, 9.568, 12.485], [5.814, 1.983, 10.198], [6.35, 3.068, 12.558], [8.352, 6.4, 7.611], [6.032, 5.204, 6.495], [10.206, 9.215, 8.752], [9.261, 3.241, 22.188], [1.756, 10.102, 21.569], [9.657, 1.592, 20.2], [5.16, 9.158, 19.098], [7.303, 1.178, 16.804], [4.957, 5.612, 20.963], [3.198, 8.502, 22.018], [2.82, 8.135, 20.063], [7.513, 4.503, 20.307], [5.788, 7.172, 19.82], [9.84, 8.586, 23.832], [5.84, 3.617, 20.574], [1.786, 1.507, 23.494], [2.967, 1.466, 21.831], [8.836, 8.513, 18.091], [4.307, 3.454, 19.078], [6.094, 9.871, 17.01], [4.015, 3.284, 21.984], [8.573, 1.323, 21.983], [0.473, 10.438, 19.932], [0.061, 8.527, 16.429], [6.697, 4.658, 22.728], [5.722, 10.404, 20.833], [2.035, 10.194, 18.438], [9.652, 6.936, 21.947], [7.099, 7.649, 23.759], [5.823, 6.522, 22.807], [9.98, 0.082, 18.001], [9.766, 10.077, 21.692], [1.391, 3.458, 21.694], [1.867, 8.554, 23.648], [6.762, 1.791, 21.077], [7.576, 10.113, 19.203], [0.513, 6.828, 23.408], [1.61, 6.717, 21.709], [1.761, 1.648, 20.07], [3.425, 8.392, 18.06], [5.058, 8.101, 16.771], [1.779, 4.933, 23.717], [3.369, 4.867, 17.959], [5.164, 10.073, 15.222], [9.54, 3.093, 18.127], [8.194, 1.543, 18.529], [10.299, 0.083, 15.039], [8.606, 5.145, 21.949], [7.198, 7.19, 18.386], [0.529, 3.406, 19.72], [2.275, 5.188, 19.864], [0.832, 6.714, 19.797], [2.91, 5.078, 22.008], [0.398, 3.29, 23.388], [0.543, 4.961, 16.567], [8.269, 8.445, 22.354], [9.782, 1.325, 23.676], [0.014, 8.662, 14.213], [10.17, 5.114, 20.279], [7.767, 8.916, 16.514], [7.266, 10.239, 22.352], [3.196, 1.782, 18.493], [9.802, 5.116, 23.729], [0.069, 1.655, 12.714], [5.283, 8.293, 21.57], [7.324, 6.978, 21.26], [10.354, 8.55, 19.678], [3.828, 6.669, 23.069], [4.194, 10.426, 22.256], [1.843, 3.386, 18.241], [2.119, 3.896, 14.328], [6.381, 6.343, 16.522], [4.282, 1.125, 20.126], [9.843, 6.714, 18.045], [0.574, 10.175, 23.282], [6.651, 2.748, 18.608], [2.432, 5.614, 14.672], [0.534, 6.743, 16.7], [3.299, 6.425, 13.371], [3.531, 9.997, 14.651], [5.93, 2.473, 15.048], [1.877, 6.974, 17.886], [4.8, 0.998, 17.482], [2.648, 9.48, 16.215], [9.661, 2.909, 15.155], [3.336, 5.754, 16.099], [9.458, 4.092, 16.543], [2.576, 2.533, 15.339], [3.019, 1.209, 14.305], [9.596, 1.499, 14.18], [0.937, 10.374, 16.782], [3.686, 3.017, 16.612], [8.137, 5.248, 16.377], [5.749, 2.645, 16.902], [4.393, 6.531, 18.544], [1.001, 6.729, 14.886], [8.933, 7.582, 13.994], [5.558, 4.613, 17.01], [7.949, 1.218, 13.714]]}, "run_times": ["melt and quench of 2 cells with the learned potential PET-MAD, 64 runs (168 atoms): 2,103 to 5,665 s each on 4 vCPUs (AMD EPYC, Intel Xeon).", "r²SCAN relaxation, 126 runs (168 atoms): 106 to 608 s each on 16 vCPUs (AMD EPYC, Intel Xeon).", "HSE06 single point, 4 runs (168 atoms): 455 to 755 s each on 16 vCPUs (AMD EPYC)."]}